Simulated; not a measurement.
{"formula": "GaO", "space_group": "P4_12_12", "property": "Seebeck coefficient against doping and temperature", "of": {"carriers": "electrons"}, "method": {"name": "Boltzmann equation at a constant relaxation time, on HSE06's bands with spin–orbit coupling, as our own script fitted them to its levels and r²SCAN's", "program": "The DFT code and BoltzTraP2 26.3.1"}, "notes": ["BoltzTraP2 interpolated the bands from 161 k-points that symmetry leaves distinct, and misses further points near the edges by about 2 meV.", "Each mass is that of one parabolic band with as many electrons and the same conductivity or Seebeck coefficient.", "The values without an axis are for grains of all orientations side by side.", "While one sign of carrier conducts, the coefficient depends on how the relaxation time changes with energy, and not on its length. The second set of values has scattering in proportion to the density of states, which in doped crystals missed measurements by more, nearly always falling short, and sometimes had the wrong sign.", "Doping only moves the Fermi level in the static crystal's bands, which is crude at 10²¹ per cm³. Phonon drag and polarons are left out, and whether the crystal can be so doped or so heated isn't calculated.", "The remaining notes are on the crystal's structure and ground state.", "The crystal lies 61 meV per atom above another structure of this formula, one from our own calculations in space group Pbca.", "The gap in r²SCAN is typically 20 to 30% too narrow, by our tests."], "caution": "Some of these results are doubtful; see the notes after them.", "structure": {"cell": {"a": 5.351, "c": 8.961}, "sites": [["Ga", "8b", 0.0532, 0.1641, 0.1523], ["O", "8b", 0.0587, 0.7375, 0.4604]], "relaxed_in": "r²SCAN", "starting_structure": "a calculated one from the Alexandria database"}, "values": {"net_doping_per_cm3": [1e+18, 1e+19, 1e+20, 1e+21], "seebeck_coefficient_microvolt_per_K": {"300 K": [-599, -402, -216, -82], "600 K": [-711, -513, -318, -146], "900 K": [-769, -571, -374, -187]}, "seebeck_coefficient_with_scattering_by_density_of_states_microvolt_per_K": {"300 K": [-512, -316, -140, -20], "600 K": [-623, -425, -232, -69], "900 K": [-691, -493, -297, -120]}, "seebeck_coefficient_by_axis_microvolt_per_K": {"a": {"300 K": [-597, -400, -215, -77], "600 K": [-703, -505, -310, -135], "900 K": [-757, -559, -362, -174]}, "c": {"300 K": [-602, -405, -220, -94], "600 K": [-729, -531, -337, -170], "900 K": [-794, -595, -399, -212]}}, "conductivity_over_relaxation_time_1e18_per_ohm_m_s": {"300 K": [0.031, 0.31, 3.0, 24], "600 K": [0.024, 0.24, 2.4, 20], "900 K": [0.019, 0.19, 1.9, 16]}, "conductivity_over_relaxation_time_by_axis_1e18_per_ohm_m_s": {"a": {"300 K": [0.034, 0.34, 3.3, 26], "600 K": [0.026, 0.26, 2.5, 20], "900 K": [0.019, 0.19, 1.9, 16]}, "c": {"300 K": [0.026, 0.26, 2.5, 22], "600 K": [0.022, 0.22, 2.2, 19], "900 K": [0.019, 0.19, 1.9, 18]}}, "fermi_level_above_the_conduction_band_bottom_eV": {"300 K": [-0.11, -0.05, 0.02, 0.13], "600 K": [-0.29, -0.17, -0.05, 0.1], "900 K": [-0.5, -0.33, -0.14, 0.06]}, "conductivity_mass_in_electron_masses": {"300 K": [0.9, 0.9, 0.93, 1.2], "600 K": [1.2, 1.2, 1.2, 1.4], "900 K": [1.5, 1.5, 1.5, 1.7]}, "seebeck_mass_in_electron_masses": {"300 K": [2.3, 2.3, 2.4, 2.9], "600 K": [2.7, 2.7, 2.7, 2.9], "900 K": [2.8, 2.8, 2.8, 2.9]}, "highest_power_factor_over_relaxation_time_1e10_W_per_m_K2_s": {"300 K": 18, "600 K": 43, "900 K": 58}, "doping_at_that_power_factor_per_cm3": {"300 K": 4e+20, "600 K": 9e+20, "900 K": 1e+21}, "seebeck_coefficient_at_that_power_factor_microvolt_per_K": {"300 K": -122, "600 K": -156, "900 K": -187}, "gap_of_these_bands_eV": 4.85}, "ground_state": {"method": "r²SCAN", "program": "dft", "energy_above_hull_meV_per_atom": 61, "magnetic_order": "none"}, "notes_on_the_results": {"notes": ["The bands are r²SCAN's, corrected by a fit to HSE06's own levels at 36 k-points. Near the edges the fit misses a point that is left out of it by about 2 meV, on average.", "The bands have a gap of 4.85 eV, against a gap of 4.08 eV in r²SCAN with spin–orbit coupling.", "Within 0.3 eV of their bottom, the conduction bands have minima at X (2 valleys), at X (2 valleys, 0.02 eV higher), at a point near k = (0, 0, 0.13) (2 valleys, with one spin, 0.06 eV higher), at Γ (one valley, with one spin, 0.10 eV higher) and further off at other points. Here k is in the reciprocal axes of the conventional cell. Valleys with a barrier of under 15 meV between them count as one. Where the coupling parts the spins, a valley that is named for a point may lie beside it.", "The highest power factor is sought among the dopings of 10¹⁷ to 10²¹ per cm³ that give the coefficient the carriers' own sign, and leave the Fermi level within 0.5 eV of the gap. At 900 K it is still rising at one of those limits."], "on_the_method": {"known_error": "In our only tests with gaps over 1 eV in r²SCAN, on three oxides and TiCoSb, whose gaps reach 2.2 eV, it fell short of all 14 measured coefficients, typically by a third."}}, "run_times": {"this_property": ["r²SCAN+SOC single point with band energies, 6 runs (16 atoms, 36 k-points): from 13 s (bands at 6 k-points) to 51 s (bands at 61 k-points) on 16 vCPUs (AMD EPYC), summing to 3.0 min.", "r²SCAN+SOC single point with band energies (16 atoms, 36 k-points, bands at 2 k-points): 27 s on 4 vCPUs (AMD EPYC).", "Gaussian-process model of a hybrid's correction to the bands, 3 runs: 1 to 2 s each on 4 vCPUs, summing to 5 s.", "HSE06+SOC single point with band energies, 3 runs (16 atoms, 18 k-points, light settings): from 4.3 min (bands at 9 k-points) to 4.9 min (bands at 12 k-points) on 16 vCPUs (AMD EPYC), summing to 14 min.", "BoltzTraP2, band interpolation and Boltzmann transport (16 atoms, 16 bands, 161 irreducible k-points): 5 s on 4 vCPUs (Intel Xeon).", "BoltzTraP2, band interpolation and search for valleys (16 atoms, 16 bands, 161 irreducible k-points): 2 s on 4 vCPUs (Intel Xeon).", "Together these used 4.5 vCPU-hours."]}}